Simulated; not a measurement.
{"formula": "ScNi2", "space_group": "Fd-3m", "property": "relaxed structure and ground state", "method": {"name": "LDA", "program": "dft", "in_general": "The crystal is relaxed with density functional theory in a plane-wave PAW code, using LDA, the local density approximation, with spin. DFT starts from a learned potential's guess (PET-MAD or PET-OMat) where that lies near the starting structure, and from the starting structure too where the guess goes far. A few collinear magnetic orders are tried wherever a moment survives, and the relaxation keeps the starting symmetry unless such an order lowers it. All this is at 0 K, for perfectly ordered crystals, without zero-point energy, spin–orbit coupling, a Hubbard U or long-range dispersion forces.", "caveats": ["Its PAW files were made for PBE, and in tests two programs' LDA formation energies typically differed by 0.01 eV per atom, and by 0.02 in oxides."]}, "values": {"volume_Å3_per_atom": 12.7, "density_g_per_cm3": 7.08, "formation_energy_eV_per_atom": -0.573, "band_gap_eV": 0.0, "magnetic_order": "none"}, "structure": {"origin_choice": 2, "cell": {"a": 6.73}, "sites": [["Sc", "8a", 0.125, 0.125, 0.125], ["Ni", "16d", 0.5, 0.5, 0.5]], "relaxed_in": "LDA", "starting_structure": "a measured one from the Crystallography Open Database", "before_relaxation": {"space_group": "Fd-3m", "origin_choice": 2, "cell": {"a": 6.906}, "sites": [["Sc", "8a", 0.125, 0.125, 0.125], ["Ni", "16d", 0.5, 0.5, 0.5]]}}, "measured": ["Measured at an unlisted temperature: a = 6.906 Å (Izvestiya Akademii Nauk SSSR, Metally, page 203, 1984; COD 1522484). The relaxed volume is 7.5% smaller."], "notes_on_the_results": {"notes": ["Relaxed ScNi₂: space group Fd-3m, 6 atoms in the primitive cell, 12.70 Å³ per atom, 7.08 g/cm³", "Neighbours: Sc has 12 Ni at 2.79 Å and 4 Sc at 2.91 Å. Ni has 6 Ni at 2.38 Å and 6 Sc at 2.79 Å [icosahedron].", "Formation energy: −0.573 eV per atom, from hcp Sc (space group P6_3/mmc) and ferromagnetic fcc Ni (space group Fm-3m).", "Magnetism: no moments. No lower state came from starting with parallel spins.", "Band gap (LDA): none, so it is a metal. The density of states at the Fermi level, averaged over about 0.1 eV, is 0.59 per eV per atom."]}, "run_times": {"this_calculation": ["LDA single point, 5 runs (6 atoms): from 3 s (5×5×5 k-mesh, spin-polarised) to 4 s (432 k-points, spin-polarised, light settings) on 4 vCPUs (AMD EPYC), summing to 18 s.", "LDA relaxation (6 atoms, 8×8×8 k-mesh, 6 steps): 6 s on 4 vCPUs (AMD EPYC).", "LDA single point with band energies (6 atoms, 8×8×8 k-mesh, bands at 108 k-points): 5 s on 4 vCPUs (AMD EPYC).", "Together these used 1.9 vCPU-minutes."]}}